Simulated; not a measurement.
{"formula": "Mg2(BO3)F", "space_group": "Pnma", "property": "point defect", "of": {"defect": "F on O's site", "site": ["O", "4c", 0.0285, 0.25, 0.8571]}, "method": {"name": "HSE06 supercell at one k-point, with the atoms held where r²SCAN left them after a search in PBEsol, and corrected for its size", "program": "VASP 6.6.1, with our DFT code for the band gap and the permittivities, and pydefect 0.10.1 for the correction"}, "notes": ["Charges from +1 to −1 were calculated, in a supercell of 112 atoms whose images lie 11.2 Å apart. There, at one mean-value k-point, away from Γ, VASP relaxed twelve defect structures with PBEsol, and then, with r²SCAN, the best at each charge that the defect held. A relaxation stops, often at its first step in the second functional, once it is predicted to gain under 4 meV more in the first or 8 meV in the second, and that gain is counted. One that runs out of steps may have up to 50 meV left. The size correction (after Kumagai and Oba) uses a static permittivity of 5.9 to 9.1 by axis. Of three sites it is on the one that is lowest at a charge of +1, by 0.37 and 0.47 eV in PBEsol. Its other charges were started only there, and on another site its levels may differ.", "Only the nearest neighbours are listed, so longer bonds may be left out.", "The remaining notes are on the crystal's structure and ground state.", "The gap in r²SCAN is typically 20 to 30% too narrow, by our tests."], "caution": "Some of these results are doubtful; see the notes after them.", "structure": {"cell": {"a": 9.328, "b": 3.091, "c": 9.41}, "sites": [["Mg", "4c", 0.1017, 0.25, 0.1813], ["Mg", "4c", 0.1345, 0.25, 0.57], ["B", "4c", 0.173, 0.25, 0.87], ["O", "4c", 0.0285, 0.25, 0.8571], ["O", "4c", 0.2387, 0.25, 0.0025], ["O", "4c", 0.2569, 0.25, 0.7483], ["F", "4c", 0.0081, 0.25, 0.39]], "relaxed_in": "r²SCAN", "starting_structure": "a measured one from the Crystallography Open Database"}, "values": {"host_band_gap_eV": 6.54, "stable_charges": [1, -1], "transition_levels": [{"charges": "+1/-1", "above_valence_band_eV": 4.77, "below_conduction_band_eV": 1.77}]}, "ground_state": {"method": "r²SCAN", "program": "our DFT code", "energy_above_hull_meV_per_atom": 4, "magnetic_order": "none"}, "notes_on_the_results": {"notes": ["VASP then ran HSE06 on three of the defect's structures and on the perfect cell, with the atoms held. Those are the states that were stable in r²SCAN or might become so, and the hybrid hasn't tested any other charge. The valence-band top is the perfect cell's highest level, moved by r²SCAN's step from its k-point to the true top, and the gap of 6.5 eV is HSE06's by our DFT code.", "As the Fermi level rises through the gap, the defect's charge goes from +1 to −1. (+1/−1) lies 4.77 eV above the valence-band top and 1.77 eV below the conduction-band bottom. It takes more than one electron at once (negative U), and there the charge 0 lies 0.42 eV higher.", "Counting from the valence-band top, the study from r²SCAN's energies, in the same gap, has (+1/−1) at 4.75 eV.", "At a charge of +1, it has 1 B at 1.45 Å and 2 Mg at 2.15 Å, where O had 1 B at 1.35 Å and 2 Mg at 2.00 Å. At a charge of −1, it has 2 Mg at 1.93 Å and 1 B at 2.05 Å, where O had 1 B at 1.35 Å and 2 Mg at 2.00 Å, and 2 B atoms have moved 0.6 to 0.8 Å off their sites.", "HSE06 often makes so wide a gap too narrow, by a few tenths of an eV or, in the widest, by over 2 eV, so levels may lie further from one edge or both than is given, and one just inside the true gap may be missed."], "on_the_method": {"known_error": "This sort of defect wasn't checked systematically, but donors' levels deeper than 0.1 eV were 0.3 eV from measured ones on average, and anion vacancies' 0.5 eV."}}, "run_times": {"this_property": ["Our DFT code, r²SCAN single point (28 atoms, 32 k-points): 9 s on 4 vCPUs (AMD EPYC).", "Our DFT code, HSE06 single point with band energies (28 atoms, 24 k-points, bands at 2 k-points): 66 s on 16 vCPUs (AMD EPYC).", "Our DFT code, r²SCAN single point with band energies (28 atoms, 108 k-points, bands at 4 k-points): 21 s on 4 vCPUs (AMD EPYC).", "Our DFT code, r²SCAN DFPT Γ-point phonons, permittivity and Born charges with their ground state (28 atoms, 32 k-points, further k-points of its own for the field's response): 67 s on 16 vCPUs (AMD EPYC).", "pydefect, finite-size charge corrections, 13 runs: 2 to 3 s each on 4 vCPUs (AMD EPYC), summing to 31 s.", "Its runs, timed or not, include those on the perfect crystal, and the semilocal search for the defect's structures."]}}